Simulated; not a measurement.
{"formula": "La6FeBr10", "space_group": "P4_1", "property": "band gap", "method": {"name": "HSE06, without phonons or spin–orbit coupling, but for the values that name the coupling", "program": "dft", "known_error": "In our tests on eight compounds of Cr, Fe, Co or Ni without moments, HSE06's gap was always wider than the measured one, by 0.5 to 2.3 eV, about as much as it lay above plain r²SCAN's."}, "notes": ["If this gap lies between the filled and the empty d levels of Fe, HSE06 may overstate it, since in pyrite it sets such levels over 1 eV farther apart than GW does (Zhang and Jiang, 2021, Front. Chem. 9, 747972)."], "caution": "The crystal's structure or ground state is in some doubt; see the notes after the results.", "structure": {"cell": {"a": 8.277, "c": 29.835}, "sites": [["La", "4a", 0.0953, 0.3001, 0], ["La", "4a", 0.1201, 0.3496, 0.8713], ["La", "4a", 0.1965, 0.3922, 0.4856], ["La", "4a", 0.2131, 0.3119, 0.3577], ["La", "4a", 0.2052, 0.7365, 0.9304], ["La", "4a", 0.2353, 0.2983, 0.6618], ["Fe", "4a", 0.0483, 0.5046, 0.43], ["Br", "4a", 0.0044, 0.0265, 0.6318], ["Br", "4a", -0.0021, 0.5256, 0.0776], ["Br", "4a", 0.0401, 0.9047, 0.0059], ["Br", "4a", 0.1393, 0.6173, 0.1863], ["Br", "4a", 0.1407, 0.6765, 0.8233], ["Br", "4a", 0.1512, 0.6672, 0.6879], ["Br", "4a", 0.1887, 0.6507, 0.3161], ["Br", "4a", 0.242, 0.2757, 0.7653], ["Br", "4a", 0.3716, 0.5593, 0.0079], ["Br", "4a", 0.4666, 0.5044, 0.8818]], "relaxed_in": "r²SCAN+rVV10", "starting_structure": "a measured one from the Crystallography Open Database"}, "values": {"band_gap_eV": 1.24, "gap_type": "direct", "valence_top_at": "M", "conduction_bottom_at": "M", "least_direct_gap_eV": 1.24, "band_gap_with_spin_orbit_eV": 1.24}, "ground_state": {"method": "r²SCAN+rVV10", "program": "dft", "energy_above_hull_meV_per_atom": 0, "band_gap_eV": 0.83, "magnetic_order": "none"}, "notes_on_the_results": {"notes": ["Spin–orbit coupling doesn't change the gap in r²SCAN on this structure, and so is taken not to change HSE06's.", "The remaining notes are on the crystal's structure and ground state.", "Learned potentials relaxed some other structures of this formula and put them higher, and DFT didn't calculate them, so one may still be lower."]}, "run_times": {"this_property": ["HSE06 single point, 2 runs (68 atoms, 4 k-points): 65 s to 1.9 min each on 32 vCPUs (Intel Xeon).", "r²SCAN single point, 2 runs (68 atoms): 24 s (9 k-points) and 61 s (32 k-points) on 16 vCPUs (AMD EPYC).", "r²SCAN single point with band energies, 2 runs (68 atoms, 16 k-points): 91 s (bands at 16 k-points) and 1.9 min (bands at 31 k-points) on 16 vCPUs (AMD EPYC).", "r²SCAN+SOC single point with band energies (68 atoms, 16 k-points, with a search for the band edges over many further k-points): 32 min on 16 vCPUs (AMD EPYC).", "Together these used 11 vCPU-hours.", "Of these, the runs added for a study of the band edges with spin–orbit coupling (methods run: r²SCAN, r²SCAN+SOC) used 9.8 vCPU-hours.", "A calculation may also rest on runs that weren't added for it."]}}